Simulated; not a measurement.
{"formula": "TiFe", "space_group": "Pm-3m", "property": "the elastic constants, and the bulk, shear and Young's moduli", "method": {"name": "small strains, starting from the crystal as relaxed in PBE+D3", "program": "our DFT code", "run_in": "PBE+D3", "as_run": ["Our DFT code strained the relaxed crystal, in PBE+D3."], "in_general": "The cell is strained slightly along each independent direction, its atoms are relaxed, and the elastic constants are read from the stresses, in the ground state's own method and magnetic order. The moduli are Hill's means for a dense polycrystal at 0 K. They say how a perfect crystal gives at first, and nothing of when it yields or breaks. Our DFT code, VASP or ABINIT gives the forces and stresses, and our own scripts fit the constants to them. Outside our DFT code they also relax the atoms, and they correct VASP's stress for its cutoff."}, "notes": ["Our DFT code strained the relaxed crystal, in PBE+D3."], "structure": {"cell": {"a": 2.919}, "sites": [["Ti", "1a", 0, 0, 0], ["Fe", "1b", 0.5, 0.5, 0.5]], "relaxed_in": "PBE+D3", "starting_structure": "a measured one from the Crystallography Open Database"}, "values": {"bulk_modulus_in_GPa": 209, "shear_modulus_in_GPa": 108, "Young's_modulus_in_GPa": 275}, "notes_on_the_results": {"notes": ["Elastic constants in GPa (atoms relaxed under strains of about 2%): C₁₁ = 415, C₁₂ = 105, C₄₄ = 84.0.", "A polycrystal, by Hill's mean: bulk modulus 209 GPa, shear modulus 108 GPa, Young's modulus 275 GPa, Poisson's ratio 0.28."]}, "run_times": {"this_calculation": ["Our DFT code, PBE+D3 relaxation in a fixed cell for the elastic constants, 2 runs (2 atoms, 28×28×28 k-mesh, 1 step): 7 to 10 s each on 16 vCPUs (Intel Xeon)."]}}